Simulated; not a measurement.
{"formula": "Cs4InBr6", "space_group": "P4/mnc", "property": "Bader charges", "method": {"name": "r²SCAN+rVV10, with Bader's analysis of the density", "program": "our DFT code", "known_error": "In our tests on over 100 crystals, our DFT code's and VASP's mean charges of an element differed by 0.01 e in the median, and by about 0.3 e at most, in perchlorates, where our DFT code's match a calculation with all the electrons."}, "notes": ["Sites are numbered by element in the order of the structure's list, and are given only where an element's atoms differ by 0.05 e or more.", "A Bader charge is not an oxidation state: in a salt it's usually smaller, and in an alloy it also counts how the atoms share the space.", "Our own script averages the atoms' charges, and gives any maximum of the density on a bond between two like atoms of a non-metal or metalloid to those atoms.", "The remaining notes are on the crystal's structure and ground state.", "r²SCAN+rVV10 can choose the wrong magnetic order, or give one to a crystal that really has none."], "caution": "The crystal's structure or ground state is in some doubt; see the notes after the results.", "structure": {"cell": {"a": 9.413, "c": 9.875}, "sites": [["Cs", "8g", 0.1526, 0.6526, 0.25], ["In", "2a", 0, 0, 0], ["Br", "4e", 0, 0, 0.2872], ["Br", "8h", 0.1166, 0.3022, 0]], "relaxed_in": "r²SCAN+rVV10", "starting_structure": "a calculated one from the Alexandria database"}, "values": {"mean_charges_e": {"Cs": 0.83, "In": 1.06, "Br": -0.73}, "charges_of_unlike_sites_e": {"Br1": -0.69, "Br2": -0.76}, "mean_basin_volumes_Å3": {"Cs": 38.2, "In": 21.6, "Br": 42.9}}, "ground_state": {"method": "r²SCAN+rVV10", "program": "our DFT code", "energy_above_hull_meV_per_atom": 80, "magnetic_order": "antiferromagnetic"}, "notes_on_the_results": {"notes": ["The remaining notes are on the crystal's structure and ground state.", "In r²SCAN+rVV10, a gap as narrow as this crystal's is often half the real one, or less."]}, "run_times": {"this_property": ["Our DFT code, r²SCAN+rVV10 single point with Bader charges (22 atoms, 54 k-points, spin-polarised): 36 s on 16 vCPUs (Intel Xeon)."]}}